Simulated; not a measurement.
{"formula": "CsB3O5", "space_group": "P2_12_12_1", "property": "relaxed structure and ground state", "method": {"name": "revPBE+D3", "program": "dft", "in_general": "The crystal is relaxed with density functional theory in a plane-wave PAW code, using revPBE+D3, with spin. That is revPBE, a GGA functional, with the D3(BJ) correction for dispersion forces. DFT starts from a learned potential's guess (PET-MAD or PET-OMat) where that lies near the starting structure, and from the starting structure too where the guess goes far. A few collinear magnetic orders are tried wherever a moment survives, and the relaxation keeps the starting symmetry unless such an order lowers it. All this is at 0 K, for perfectly ordered crystals, without zero-point energy, spin–orbit coupling or a Hubbard U."}, "structure": {"cell": {"a": 6.431, "b": 8.613, "c": 9.098}, "sites": [["Cs", "4a", 0.0246, 0.2454, 0.1344], ["B", "4a", 0.0274, 0.9251, 0.8072], ["B", "4a", 0.0709, 0.1489, 0.6464], ["B", "4a", 0.2392, 0.6312, 0.0288], ["O", "4a", 0.0349, 0.7725, 0.7668], ["O", "4a", 0.0852, 0.5664, 0.9459], ["O", "4a", 0.1229, 0.4771, 0.5921], ["O", "4a", 0.1625, 0.0311, 0.7454], ["O", "4a", 0.2421, 0.2135, 0.5561]], "relaxed_in": "revPBE+D3", "starting_structure": "a measured one from the Crystallography Open Database", "before_relaxation": {"space_group": "P2_12_12_1", "cell": {"a": 6.213, "b": 8.521, "c": 9.17}, "sites": [["Cs", "4a", 0.0196, 0.2412, 0.1293], ["B", "4a", 0.0288, 0.9247, 0.8051], ["B", "4a", 0.0755, 0.149, 0.6477], ["B", "4a", 0.2342, 0.629, 0.0306], ["O", "4a", 0.0376, 0.772, 0.7672], ["O", "4a", 0.0857, 0.5656, 0.9435], ["O", "4a", 0.127, 0.4786, 0.5974], ["O", "4a", 0.1679, 0.0306, 0.7449], ["O", "4a", 0.248, 0.2147, 0.5589]]}}, "values": {"volume_Å3_per_atom": 14.0, "density_g_per_cm3": 3.23, "formation_energy_eV_per_atom": -2.355, "band_gap_eV": 5.62, "least_direct_gap_eV": 5.62, "magnetic_order": "none"}, "measured": ["Measured at an unlisted temperature: a = 6.213 Å, b = 8.521 Å and c = 9.170 Å (Krogh-Moe, Acta Crystallographica B, 1974; COD 2105428). The relaxed volume is 3.8% larger. In the measured cell, the relaxed fractional coordinates put every atom within 0.07 Å of its measured place."], "notes_on_the_results": {"notes": ["Relaxed CsB₃O₅: space group P2_12_12_1, 36 atoms in the primitive cell, 14.00 Å³ per atom, 3.23 g/cm³", "Neighbours: Cs has 8 O at 3.08 to 3.68 Å [1 more O at 3.80 Å]. B1 and B3 have 3 O at 1.36 to 1.41 Å. B2 has 4 O (2 at 1.48 and 2 at 1.49 Å). O1 has 2 B at 1.37 and 1.49 Å (122° apart) and 2 Cs at 3.08 and 3.68 Å. O2 and O5 have 2 B at 1.36 to 1.49 Å (122 to 127° apart) and 1 Cs at 3.28 to 3.37 Å. O3 and O4 have 2 B at 1.38 to 1.48 Å (117 to 119° apart) and 2 Cs at 3.21 to 3.32 Å. The shortest Cs–B distance is 3.60 Å.", "Formation energy: −2.355 eV per atom, from bcc Cs (space group Im-3m), α-rhombohedral B (space group R-3m) and O₂ molecules.", "Magnetism: no moments survive from a start with parallel spins.", "Band gap (revPBE+D3): 5.62 eV, direct, at Γ."]}, "run_times": {"this_calculation": ["The learned potential PET-MAD, first guess at the structure, which DFT may not use (36 atoms): 16 s on 4 vCPUs (Intel Xeon).", "revPBE+D3 single point, 2 runs (36 atoms): 23 s (72 k-points) and 37 s (24 k-points, spin-polarised) on 4 vCPUs (AMD EPYC).", "revPBE+D3 relaxation (36 atoms, 24 k-points, 10 steps): 12 s on 16 vCPUs (AMD EPYC).", "revPBE+D3 single point with band energies (36 atoms, 24 k-points, bands at 57 k-points): 15 s on 16 vCPUs (AMD EPYC).", "revPBE+D3 single point with band energies, 2 runs (36 atoms, 24 k-points): 14 s (bands at 4 k-points) and 16 s (bands at 7 k-points) on 4 vCPUs (AMD EPYC).", "s-dftd3, D3 dispersion energies at several volumes (36 atoms): 1 s on 4 vCPUs (AMD EPYC).", "Together these used 14 vCPU-minutes."]}}